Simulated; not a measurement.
{"formula": "Ba2V3F10", "space_group": "C2/m", "property": "altermagnetism and spin splitting", "method": {"name": "r²SCAN+U (U = 1 eV on V)", "program": "dft", "known_error": "Its classing of a given order agreed with a second analysis for all 137 antiferromagnets in our tests, so it is as sure as the calculated order and structure."}, "notes": ["In the calculated order, spins are opposed in all of the V1–V1 pairs at 2.97 Å and in all of the V3–V3 pairs at 3.04 Å. An element's sites are numbered as they come in the structure. The real crystal's pattern can be another.", "The remaining notes are on the crystal's structure and ground state.", "In our tests on five chlorides and bromides, the gap in r²SCAN with a U was up to 1.5 eV too narrow. We have tested no fluoride, whose gap may be several eV too narrow.", "r²SCAN+U can choose the wrong magnetic order, or give one to a crystal that really has none."], "values": {"is_altermagnet": false, "largest_spin_moment_within_a_sphere_μB": 2.25}, "structure": {"cell": {"a": 18.862, "b": 6.108, "c": 7.894, "beta": 111.04}, "sites": [["Ba", "4i", 0.1144, 0, 0.7184], ["Ba", "4i", 0.2191, 0, 0.3205], ["V", "4g", 0, 0.2432, 0], ["V", "4i", 0.3209, 0, 0.9775], ["V", "4i", 0.4262, 0, 0.5362], ["F", "4e", 0.25, 0.25, 0], ["F", "4h", 0, 0.2599, 0.5], ["F", "4i", 0.0141, 0, 0.1913], ["F", "4i", 0.2604, 0, 0.7059], ["F", "4i", 0.3674, 0, 0.2574], ["F", "4i", 0.483, 0, 0.8145], ["F", "8j", 0.1144, 0.232, 0.035], ["F", "8j", 0.1511, 0.2586, 0.4766]], "relaxed_in": "r²SCAN+U (U = 1 eV on V)", "starting_structure": "a calculated one from the Alexandria database"}, "ground_state": {"method": "r²SCAN+U", "program": "dft", "energy_above_hull_meV_per_atom": 0, "magnetic_order": "antiferromagnetic"}, "notes_on_the_results": {"notes": ["It isn't an altermagnet, since an inversion takes one spin's atoms to the other's, which makes the two spins' bands the same at every k-point. None of the orders that were searched is one."]}}